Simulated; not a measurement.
{"formula": "YPd2Sn", "space_group": "Fm-3m", "property": "surface energy and work function", "of": {"face": "(1 1 1)", "termination": "half a plane of Y, with Pd at 0.97 Å beneath it as cut"}, "method": {"name": "r²SCAN on a slab", "program": "dft"}, "notes": ["The cut leaves half of one plane on each side, and a face that ends in a whole plane can have very different values.", "The cut breaks 20.3 Y–Pd (2.92 Å), 15.2 Pd–Pd (3.38 Å), 15.2 Y–Sn (3.38 Å) and 10.1 Pd–Sn (2.92 Å) bonds per nm², for the two new faces together.", "The slab is bare and stoichiometric. A learned potential (PET-OMat) chose its cut and starting positions, from which r²SCAN relaxed it.", "The values leave out spin–orbit coupling.", "The remaining notes are on the crystal's structure and ground state.", "A real form can lie above another if it is made at high pressure or temperature. DFT can also misrank two forms, as r²SCAN puts rutile above anatase, and hcp Co above bcc."], "caution": "Some of these results are doubtful; see the notes after them.", "structure": {"cell": {"a": 6.752}, "sites": [["Y", "4a", 0, 0, 0], ["Pd", "8c", 0.25, 0.25, 0.25], ["Sn", "4b", 0.5, 0.5, 0.5]], "relaxed_in": "r²SCAN", "starting_structure": "a measured one from the Crystallography Open Database", "slab": {"atoms": 32, "thickness_A": 15.6, "surface_cell": {"a": 4.77, "b": 8.27, "gamma": 90.0}}}, "values": {"surface_energy_J_per_m2": null, "work_function_eV": null}, "ground_state": {"method": "r²SCAN", "program": "dft", "energy_above_hull_meV_per_atom": 27, "magnetic_order": "none"}, "notes_on_the_results": {"notes": ["More than 3.5 Å below the face, neighbouring atoms move 0.5 Å against each other as the slab relaxes, so it may no longer be a piece of this crystal. So its figures are unreliable, and none is given as a value.", "The remaining notes are on the crystal's structure and ground state.", "The crystal lies 27 meV per atom above another structure of this formula, one built by analogy with a form of YPt₂Sn, in space group P6_3/mmc."], "on_the_method": {"known_error": "None applies, since it gives no value."}}, "run_times": {"this_property": ["The learned potential PET-OMat, first guess at the structure, which DFT may not use (4 atoms): 8 s on 4 vCPUs (Intel Xeon).", "The learned potential PET-OMat, screening and relaxations of candidate slabs, 3 runs (at most 112 atoms): from 32 s (1 face) to 75 s (8 faces) on 16 vCPUs, summing to 2.4 min.", "r²SCAN relaxation in a fixed cell, 6 runs (cell with vacuum): from 20 s (20 atoms, 64 k-points, 4 steps) to 92 s (40 atoms, 32 k-points, 7 steps) on 16 vCPUs (AMD EPYC), summing to 4.7 min.", "r²SCAN single point, 6 runs: from 32 s (4 atoms, 2,448 k-points) to 5.0 min (28 atoms, 96 k-points, cell with vacuum) on 4 vCPUs, summing to 9.8 min.", "r²SCAN single point, 5 runs (cell with vacuum): from 22 s (16 atoms, 144 k-points) to 74 s (40 atoms, 72 k-points) on 16 vCPUs (AMD EPYC), summing to 3.7 min.", "Together these used 3.5 vCPU-hours.", "These runs were for 6 cuts of its faces together."]}}